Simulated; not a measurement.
{"formula": "BaMg9Rh2", "space_group": "I4_1/amd", "property": "optical response and colour of a metal", "method": {"name": "r²SCAN", "program": "dft", "known_error": "In our tests on 21 metals, its reflectance near 633 nm missed the measured one by 4 percentage points in the median, but by 19 to 28 in copper, TiN and AuAl₂, and in an earlier test by 38 in VN."}, "notes": ["The spectrum is that of independent particles, without local fields or spin–orbit coupling. The free electrons' damping isn't calculated, but taken as 0.1 eV. The transitions between bands are smeared by 0.1 eV, and their lifetimes, which would smooth peaks and dips, are left out.", "A reflectance is a flat surface's at normal incidence, and the colour is that of its mirror reflection in daylight. They and ε are means over polarisations. The film is free-standing and has that mean ε, and the sunlight is AM1.5G. The sphere is far smaller than the wavelength, and a value for a range is a mean over photon energy.", "The lowest plasmon is taken as the first energy at which ε₁ rises through zero with an ε₂ under 2, or under 5 if that zero is sharp. The strongest peak of energy loss can lie far higher. Over 8 eV ε₁ often grazes zero, so the plasmon can be many eV wide, and another zero could have counted. Its energy hasn't been tested against measurement."], "structure": {"origin_choice": 2, "cell": {"a": 11.717, "c": 7.789}, "sites": [["Ba", "4a", 0, 0.75, 0.125], ["Mg", "4b", 0, 0.25, 0.375], ["Mg", "32i", 0.1237, 0.0519, 0.2032], ["Rh", "8d", 0, 0, 0.5]], "relaxed_in": "r²SCAN", "starting_structure": "a calculated one from the Alexandria database"}, "values": {"unscreened_plasma_energy_of_free_electrons_eV": 3.05, "least_unscreened_plasma_energy_over_polarisations_eV": 2.95, "polarisation_of_plasmon_and_onset": "none, as they are those of the mean ε", "lowest_plasmon_eV": 10.39, "interband_onset_eV": null, "reflectance_percent": {"450 nm": 64, "550 nm": 63, "633 nm": 66, "650 nm": 66}, "permittivity_at_633_nm": {"ε1": -10, "ε2": 14}, "interband_ε2": {"0.5 eV": 132, "0.75 eV": 62, "1 eV": 37, "1.25 eV": 26, "1.5 eV": 21, "2 eV": 14, "3 eV": 7.5, "5 eV": 3.2}, "plasmonic_quality_−ε1/ε2_at_633_nm": 0.7, "colour_CIELAB": {"L*": 84, "a*": 1, "b*": 0, "C*": 1}, "sunlight_absorbed_by_an_opaque_piece_percent": 30, "daylight_through_a_10_nm_film_percent": 30, "width_of_hyperbolic_range_eV": 0.0, "absorption_of_a_small_sphere_in_water_um2_per_um3": {"400 to 700 nm": 22, "700 to 1350 nm": 4.6}, "mean_interband_ε2_from_800_to_2500_nm": 48}, "ground_state": {"method": "r²SCAN", "program": "dft", "energy_above_hull_meV_per_atom": 14, "magnetic_order": "none"}, "notes_on_the_results": {"notes": ["The free electrons' plasma energy is 3.05 eV (3.0 across c and 3.2 along c). With the transitions between bands, the lowest plasmon lies at 10.39 eV, where the mean ε₁ rises through zero and ε₂, with the free electrons' part, is 0.67.", "The mean ε₂ of the transitions between bands is already over 1 at 0.3 eV, the lowest energy that is looked at, so no onset is given. A clear window, in which it stays under 1 just above the plasmon, is looked for only where the plasmon lies under 5 eV.", "At 633 nm, depending on the polarisation, it reflects 67% across c and 63% along c, a contrast of 4 points.", "The absorption of a small sphere of it in water has no strong, clear peak between 0.5 and 5 eV, but rises to 153 μm² per μm³ by 5 eV. The sphere's plasmon needs ε₁ near −3.5 and a small ε₂."]}, "run_times": {"this_property": ["r²SCAN single point with independent-particle optics (24 atoms, 108 k-points, 54-point k-mesh for the optics, 316 bands, k·p interpolation between the k-points): 3.7 min on 4 vCPUs (AMD EPYC)."]}}